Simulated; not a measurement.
{"formula": "Ti5Pt2C3", "space_group": "R-3m", "property": "relaxed structure and formation energy", "method": {"name": "r²SCAN", "program": "dft", "known_error": "On alloys and other crystals with few anions or none in our tests, it missed measured formation enthalpies by 0.05 eV per atom and volumes by 1.5% on average. Its competing phases and elements may have used any of our builds. Put on one zero, their energies agreed within 0.13 meV per atom in nine of ten, but about one magnetic run in fifty ended in another state."}, "notes": ["A learned potential took the relaxation's first steps, and DFT finished it. No distortion of lower symmetry was looked for, except any that an order of spins or orbitals brings, so the crystal may be unstable against one.", "The values with spin–orbit coupling rest on a further run, with no atom moved. All the others leave it out.", "The hull is built from a list of measured and predicted phases of these elements, in the same method. Most of those were relaxed by a learned potential and then loosely by DFT, which in a few left the potential's cell as it was.", "In our tests the cohesive energies of 22 transition metals missed by 0.4 eV per atom on average, and a compound carries its elements' errors in proportion.", "The states at the Fermi level are averaged over about 0.1 eV.", "A label such as Ti1 counts that element's sites, in the structure's order.", "The formation energy is relative to ω-Ti (lower in r²SCAN than its usual form), fcc Pt and graphite.", "Our list of phases has no other structure of this formula, so none was compared."], "values": {"formation_energy_eV_per_atom": -0.936, "energy_above_hull_meV_per_atom": 59, "cohesive_energy_eV_per_atom": 6.7, "band_gap_eV": 0.0, "states_at_fermi_level_per_eV_per_atom": 0.67, "unenhanced_sommerfeld_coefficient_mJ_per_K2_per_mol_of_atoms": 1.59, "density_g_per_cm3": 8.83, "volume_Å3_per_atom": 12.51, "magnetic_order": "none", "formation_energy_with_spin_orbit_eV_per_atom": -0.931, "band_gap_with_spin_orbit_eV": 0.0, "states_at_fermi_level_with_spin_orbit_per_eV_per_atom": 0.63, "dimensions_of_bonding": 3, "is_polar": false, "nearest_neighbours_Å": {"Ti–C": 2.08, "Ti–Pt": 2.75}, "neighbours": {"Ti1": "6 C at 2.18 Å and 12 Ti (6 at 2.99 and 6 at 3.03 Å) [TiC₆ octahedron]", "Ti2": "3 C at 2.12 Å, 3 Pt at 2.75 Å and 9 Ti (3 at 2.97 and 6 at 3.03 Å)", "Ti3": "3 C at 2.08 Å, 3 Pt at 2.76 Å and 9 Ti (3 at 2.99 and 6 at 3.03 Å)", "Pt": "6 Ti (3 at 2.75 and 3 at 2.76 Å) and 6 Pt at 3.03 Å [anticuboctahedron]", "C1": "6 Ti at 2.12 Å [CTi₆ octahedron]", "C2": "6 Ti (3 at 2.08 and 3 at 2.18 Å) [CTi₆ octahedron]"}, "lowest_mixture_of_other_formulas": [{"formula": "Ti6C5", "space_group": "C2/m", "share_of_atoms": 0.66, "formation_energy_eV_per_atom": -0.984, "structure_is_from": "Alexandria"}, {"formula": "Ti3Pt5", "space_group": "Ibam", "share_of_atoms": 0.24, "formation_energy_eV_per_atom": -1.021, "structure_is_from": "the Materials Project"}, {"formula": "TiPt", "space_group": "P2_1/m", "share_of_atoms": 0.1, "formation_energy_eV_per_atom": -1.005, "structure_is_by_analogy": true}], "energy_above_that_mixture_meV_per_atom": 59}, "structure": {"cell": {"a": 3.027, "c": 47.284}, "sites": [["Ti", "3a", 0, 0, 0], ["Ti", "6c", 0, 0, 0.1921], ["Ti", "6c", 0, 0, 0.282], ["Pt", "6c", 0, 0, 0.0965], ["C", "3b", 0, 0, 0.5], ["C", "6c", 0, 0, 0.3608]], "relaxed_in": "r²SCAN", "before_relaxation": {"source": "a calculated one, made by putting other elements into a structure from the Materials Project or the Crystallography Open Database and relaxing it with the learned potential PET-OMat", "space_group": "R-3m", "cell": {"a": 3.03, "c": 47.747}, "sites": [["Ti", "3a", 0, 0, 0], ["Ti", "6c", 0, 0, 0.1917], ["Ti", "6c", 0, 0, 0.2825], ["Pt", "6c", 0, 0, 0.0963], ["C", "3b", 0, 0, 0.5], ["C", "6c", 0, 0, 0.3606]]}}, "notes_on_the_results": {"notes": ["Through its 6 C, Ti1 shares edges with 12 Ti, and corners with 6 Ti (Ti–C–Ti 176°). Through their 3 C, Ti2 and Ti3 each share edges with 3 Ti, and corners with 9 Ti (Ti–C–Ti 91 to 180°). That count leaves out Pt.", "No lower state came from starting with parallel or opposed spins."]}, "run_times": {"relaxation_and_ground_state": ["The learned potential PET-MAD, first guess at the structure, which DFT may not use (10 atoms): 17 s on 4 vCPUs (AMD EPYC).", "r²SCAN single point, 11 runs (10 atoms): from 5 s (392 k-points, light settings) to 25 s (1,024 k-points) on 4 vCPUs, summing to 2.4 min.", "r²SCAN single point (20 atoms, 200 k-points, spin-polarised, light settings): 23 s on 16 vCPUs (AMD EPYC).", "r²SCAN single point (20 atoms, 196 k-points, spin-polarised, light settings): 3 s on one H100 GPU.", "r²SCAN relaxation, 2 runs (10 atoms): 10 s (361 k-points, 6 steps) and 17 s (1,024 k-points, 5 steps) on 4 vCPUs.", "r²SCAN single point with band energies (10 atoms, 338 k-points, bands at 196 k-points): 23 s on 4 vCPUs (Intel Xeon 6975P-C).", "r²SCAN single point with density of states (10 atoms, 196 k-points, 1,568-point k-mesh for the density of states): 12 s on 4 vCPUs (Intel Xeon 6975P-C).", "r²SCAN+SOC single point with density of states (10 atoms, 196 k-points, 1,568-point k-mesh for the density of states): 42 s on 4 vCPUs (Intel Xeon 6975P-C).", "Together these used 24 vCPU-minutes and 3 s of an H100."]}}